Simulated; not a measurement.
{"formula": "InTeCl", "space_group": "P2_1/c", "property": "effective masses", "method": {"name": "r²SCAN+rVV10 without spin–orbit coupling or phonons, as the bare bands' conductivity masses, averaged over each edge's carriers at 300 K", "program": "The DFT code and BoltzTraP2 26.3.1", "known_error": "In our tests against HSE06 with spin–orbit coupling, r²SCAN's mean masses were 8% off for the electrons of 12 semiconductors and 13% off for the holes of nine, which were mostly too light."}, "notes": ["The layers lie in the bc plane.", "A carrier's mass is the harmonic mean over directions.", "The distance to the next band is the least at one k-point, among the states within 0.1 eV of the edge.", "Spin–orbit coupling on its heavy atoms can change the masses markedly.", "Coordinates of k are in the reciprocal axes of the conventional cell.", "The remaining notes are on the crystal's structure and ground state.", "The gap in r²SCAN+rVV10 is typically 20 to 30% too narrow, by our tests.", "With spin–orbit coupling a gap in r²SCAN+rVV10 is usually too narrow, so it needn't be nearer the real one than the gap without."], "caution": "Some of these results are doubtful; see the notes after them.", "structure": {"cell": {"a": 7.413, "b": 14.213, "c": 7.059, "beta": 93.99}, "sites": [["In", "4e", 0.1777, 0.1889, 0.3678], ["In", "4e", 0.2066, 0.0246, 0.8727], ["Te", "4e", 0.1599, -0.0017, 0.2658], ["Te", "4e", 0.3988, 0.1725, 0.7264], ["Cl", "4e", 0.0662, 0.7341, 0.475], ["Cl", "4e", 0.3896, 0.6025, 0.2665]], "relaxed_in": "r²SCAN+rVV10", "starting_structure": "a calculated one from the Materials Project"}, "values": {"electron_mass_mₑ": 1.4, "electron_masses_by_direction_mₑ": {"at 3° from the normal to the ab plane": 0.84, "along b": 1.4, "at 3° from a": 3.2}, "electron_mass_within_layers_mₑ": 1.1, "electron_density_of_states_mass_mₑ": 2.6, "effective_density_of_conduction_states_at_300_K_per_cm3": 1e+20, "conduction_bottom_at": "Γ", "distance_to_the_next_conduction_band_eV": 0.0, "hole_mass_mₑ": 1.2, "hole_masses_by_direction_mₑ": {"at 2° from the normal to the ab plane": 0.53, "along b": 1.7, "at 2° from a": 12}, "hole_mass_within_layers_mₑ": 0.81, "hole_density_of_states_mass_mₑ": 2.0, "effective_density_of_valence_states_at_300_K_per_cm3": 7e+19, "valence_top_at": "Γ", "distance_to_the_next_valence_band_eV": 0.01}, "ground_state": {"method": "r²SCAN+rVV10", "program": "dft", "energy_above_hull_meV_per_atom": 1, "magnetic_order": "none"}, "notes_on_the_results": {"notes": ["With spin–orbit coupling the conduction bottom is at a point near k = (0.12, 0, −0.5), so the electrons' masses may differ from these.", "The remaining notes are on the crystal's structure and ground state.", "The ground state's band edges weren't searched for again with spin–orbit coupling, so its gap with that may be too wide."]}, "run_times": {"this_property": ["r²SCAN+rVV10 single point with band energies, 6 runs (24 atoms, 18 k-points): from 18 s (bands at 30 k-points) to 85 s (bands at 320 k-points) on 16 vCPUs (AMD EPYC), summing to 5.6 min.", "BoltzTraP2, band interpolation and Boltzmann transport (24 atoms, 9 bands, 702 irreducible k-points): 16 s on 4 vCPUs (AMD EPYC).", "Together these used 91 vCPU-minutes."]}}